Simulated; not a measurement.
{"series": "Loss of H from BH2Z as a radical, in the gas", "what_changes": "the ligand Z, which stays", "about": "These values are gathered from the members' own records, and the series may have further members that aren't given here. A pair of members is compared in the methods that have both. The methods disagree on it if two put it in opposite orders, each by more than any stated margin, and it's otherwise too close to tell if one is within that margin. Signs are counted likewise. A percentage is null where the mean size is within the margin. Agreement between methods doesn't show that they're right.", "quantities": [{"quantity": "the reaction's enthalpy at 298 K, in kJ/mol", "methods_and_checks": ["Single points, in Gaussian bases, on PBE0-D3(BJ) structures, with shared vibrational and spin–orbit terms. CCSD(T) is in a triple-zeta basis, with MP2's correction to quadruple zeta. A member may never have been made. The check that follows covers only the members that are marked as within it. On 36 measured main-group bond enthalpies (nearly all to H, halogens or alkyls, and none of them to Ga or In), ωB97M-V is off by a mean of 10 kJ/mol (3.1%), and passes the marks that were set beforehand."], "members": [{"member": "BH3 (Z = H)", "ωB97M-V": 444.8, "PBE0-D3(BJ)": 423.9, "r²SCAN-D4": 421.3, "ωB97M(2)": 441.0, "CCSD(T)": 438.9}, {"member": "BH2Me (Z = Me)", "ωB97M-V": 439.8, "PBE0-D3(BJ)": 418.1, "r²SCAN-D4": 415.0, "ωB97M(2)": 437.0, "CCSD(T)": 435.3}, {"member": "BH2Et (Z = Et)", "ωB97M-V": 438.8, "PBE0-D3(BJ)": 417.2, "r²SCAN-D4": 414.6, "ωB97M(2)": 435.9, "CCSD(T)": 434.2}, {"member": "BH2(CF3) (Z = CF3, trifluoromethyl)", "ωB97M-V": 453.0, "PBE0-D3(BJ)": 430.6, "r²SCAN-D4": 427.3, "ωB97M(2)": 449.1, "CCSD(T)": 447.6}, {"member": "BH2(SiH3) (Z = SiH3, silyl)", "ωB97M-V": 425.7, "PBE0-D3(BJ)": 406.7, "r²SCAN-D4": 403.8, "ωB97M(2)": 424.6, "CCSD(T)": 421.4}, {"member": "BH2F (Z = F)", "ωB97M-V": 441.2, "PBE0-D3(BJ)": 419.6, "r²SCAN-D4": 416.4, "ωB97M(2)": 438.6, "CCSD(T)": 438.0}, {"member": "BH2Br (Z = Br)", "ωB97M-V": 441.1, "PBE0-D3(BJ)": 418.6, "r²SCAN-D4": 414.0, "ωB97M(2)": 437.8, "CCSD(T)": 435.0}, {"member": "BH2I (Z = I)", "ωB97M-V": 439.0, "PBE0-D3(BJ)": 416.4, "r²SCAN-D4": 411.6, "ωB97M(2)": 435.5, "CCSD(T)": 431.7}, {"member": "BH2(NH2) (Z = NH2, amido)", "ωB97M-V": 448.3, "PBE0-D3(BJ)": 425.9, "r²SCAN-D4": 421.9, "ωB97M(2)": 445.2, "CCSD(T)": 443.3}, {"member": "BH2(NMe2) (Z = NMe2, dimethylamido)", "ωB97M-V": 450.3, "PBE0-D3(BJ)": 426.7, "r²SCAN-D4": 422.8, "ωB97M(2)": 446.3, "CCSD(T)": 444.2}, {"member": "BH2(NEtMe) (Z = NEtMe, ethylmethylamido)", "ωB97M-V": 449.8, "PBE0-D3(BJ)": 426.1, "r²SCAN-D4": 422.1, "ωB97M(2)": 445.8, "CCSD(T)": 443.7}, {"member": "BH2(NEt2) (Z = NEt2, diethylamido)", "ωB97M-V": 449.7, "PBE0-D3(BJ)": 425.8, "r²SCAN-D4": 422.0, "ωB97M(2)": 445.7, "CCSD(T)": 443.6}, {"member": "BH2(OH) (Z = OH, hydroxo)", "ωB97M-V": 438.4, "PBE0-D3(BJ)": 416.9, "r²SCAN-D4": 413.8, "ωB97M(2)": 436.2, "CCSD(T)": 434.9}, {"member": "BH2(OMe) (Z = OMe, methoxo)", "ωB97M-V": 440.0, "PBE0-D3(BJ)": 418.0, "r²SCAN-D4": 415.1, "ωB97M(2)": 437.0, "CCSD(T)": 435.6}, {"member": "BH2(OEt) (Z = OEt, ethoxo)", "ωB97M-V": 439.3, "PBE0-D3(BJ)": 417.3, "r²SCAN-D4": 414.3, "ωB97M(2)": 436.3, "CCSD(T)": 435.0}, {"member": "BH2(OiPr) (Z = OiPr, isopropoxo)", "ωB97M-V": 438.7, "PBE0-D3(BJ)": 416.6, "r²SCAN-D4": 413.5, "ωB97M(2)": 435.7, "CCSD(T)": 434.5}, {"member": "BH2(OtBu) (Z = OtBu, tert-butoxo)", "ωB97M-V": 435.7, "PBE0-D3(BJ)": 412.4, "r²SCAN-D4": 409.3, "ωB97M(2)": 432.4, "CCSD(T)": 431.4}], "agreement": {"margin": 4.0, "all methods": {"on_each_member's_sign": {"agree": 17, "disagree": 0}, "on_each_pair's_order": {"agree": 73, "disagree": 0, "too_close_to_tell": 63}}, "PBE0-D3(BJ) against ωB97M-V": {"on_each_member's_sign": {"agree": 17, "disagree": 0}, "on_each_pair's_order": {"agree": 80, "disagree": 0, "too_close_to_tell": 56}, "mean_difference": -22.2, "mean_absolute_difference_as_percent_of_the_mean_size": 5.0, "mean_absolute_difference_in_changes_between_members_as_percent_of_their_mean_size": 17.3}, "r²SCAN-D4 against ωB97M-V": {"on_each_member's_sign": {"agree": 17, "disagree": 0}, "on_each_pair's_order": {"agree": 80, "disagree": 0, "too_close_to_tell": 56}, "mean_difference": -25.6, "mean_absolute_difference_as_percent_of_the_mean_size": 5.8, "mean_absolute_difference_in_changes_between_members_as_percent_of_their_mean_size": 25.2}, "ωB97M(2) against ωB97M-V": {"on_each_member's_sign": {"agree": 17, "disagree": 0}, "on_each_pair's_order": {"agree": 80, "disagree": 0, "too_close_to_tell": 56}, "mean_difference": -3.15, "mean_absolute_difference_as_percent_of_the_mean_size": 0.7, "mean_absolute_difference_in_changes_between_members_as_percent_of_their_mean_size": 11.0}, "CCSD(T) against ωB97M-V": {"on_each_member's_sign": {"agree": 17, "disagree": 0}, "on_each_pair's_order": {"agree": 77, "disagree": 0, "too_close_to_tell": 59}, "mean_difference": -5.02, "mean_absolute_difference_as_percent_of_the_mean_size": 1.1, "mean_absolute_difference_in_changes_between_members_as_percent_of_their_mean_size": 17.0}}}, {"quantity": "the length of the bond that breaks, in Å", "methods_and_checks": ["Relaxed in PBE0-D3(BJ), in the DFT code. On 33 measured gas-phase bond lengths, PBE0-D3(BJ) is off by a mean of 0.009 Å (0.5%), and passes the marks that were set beforehand."], "members": [{"member": "BH3 (Z = H)", "PBE0-D3(BJ)": 1.193}, {"member": "BH2Me (Z = Me)", "PBE0-D3(BJ)": 1.198}, {"member": "BH2Et (Z = Et)", "PBE0-D3(BJ)": 1.199}, {"member": "BH2(CF3) (Z = CF3, trifluoromethyl)", "PBE0-D3(BJ)": 1.187}, {"member": "BH2(SiH3) (Z = SiH3, silyl)", "PBE0-D3(BJ)": 1.195}, {"member": "BH2F (Z = F)", "PBE0-D3(BJ)": 1.197}, {"member": "BH2Br (Z = Br)", "PBE0-D3(BJ)": 1.188}, {"member": "BH2I (Z = I)", "PBE0-D3(BJ)": 1.187}, {"member": "BH2(NH2) (Z = NH2, amido)", "PBE0-D3(BJ)": 1.196}, {"member": "BH2(NMe2) (Z = NMe2, dimethylamido)", "PBE0-D3(BJ)": 1.197}, {"member": "BH2(NEtMe) (Z = NEtMe, ethylmethylamido)", "PBE0-D3(BJ)": 1.197}, {"member": "BH2(NEt2) (Z = NEt2, diethylamido)", "PBE0-D3(BJ)": 1.198}, {"member": "BH2(OH) (Z = OH, hydroxo)", "PBE0-D3(BJ)": 1.201}, {"member": "BH2(OMe) (Z = OMe, methoxo)", "PBE0-D3(BJ)": 1.203}, {"member": "BH2(OEt) (Z = OEt, ethoxo)", "PBE0-D3(BJ)": 1.203}, {"member": "BH2(OiPr) (Z = OiPr, isopropoxo)", "PBE0-D3(BJ)": 1.203}, {"member": "BH2(OtBu) (Z = OtBu, tert-butoxo)", "PBE0-D3(BJ)": 1.201}]}]}